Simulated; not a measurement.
{"formula": "BaSrZn", "space_group": "I4mm", "property": "relaxed structure and formation energy", "method": {"name": "r²SCAN", "program": "dft", "known_error": "On layered and molecular crystals in our tests, it missed measured formation enthalpies by 0.09 eV per atom on average, and without dispersion forces made volumes 4% too large. Its competing phases and elements may have used any of our builds. Put on one zero, their energies agreed within 0.13 meV per atom in nine of ten, but about one magnetic run in fifty ended in another state."}, "notes": ["A learned potential took the relaxation's first steps, and DFT finished it. No distortion of lower symmetry was looked for, except any that an order of spins or orbitals brings, so the crystal may be unstable against one.", "The hull is built from a list of measured and predicted phases of these elements, in the same method. Most of those were relaxed by a learned potential and then loosely by DFT, which in a few left the potential's cell as it was.", "The states at the Fermi level are averaged over about 0.1 eV.", "The formation energy is relative to bcc Ba, fcc Sr (ferromagnetic in r²SCAN, unlike the real metal; the moments lower that metal by about 8 meV per Sr atom) and hcp Zn."], "caution": "Some of these results are doubtful; see the notes after them.", "values": {"formation_energy_eV_per_atom": -0.138, "energy_above_hull_meV_per_atom": 4, "cohesive_energy_eV_per_atom": 1.91, "band_gap_eV": 0.0, "states_at_fermi_level_per_eV_per_atom": 0.71, "unenhanced_sommerfeld_coefficient_mJ_per_K2_per_mol_of_atoms": 1.68, "density_g_per_cm3": 3.95, "volume_Å3_per_atom": 40.72, "magnetic_order": "ferromagnetic", "kind_of_order_is_decided_in_this_method": false, "net_moment_μB_per_formula_unit": 0.12, "dimensions_of_bonding": 2, "is_polar": true, "nearest_neighbours_Å": {"Sr–Zn": 3.37, "Ba–Zn": 3.5}, "neighbours": {"Ba": "4 Zn at 3.50 Å, 1 Sr at 3.79 Å and 4 Ba at 4.05 Å", "Sr": "4 Zn at 3.37 Å, 1 Ba at 3.79 Å and 4 Sr at 4.05 Å", "Zn": "4 Sr at 3.37 Å and 4 Ba at 3.50 Å"}, "lowest_mixture_of_other_formulas": [{"formula": "Ba2Zn", "space_group": "I4/mmm", "share_of_atoms": 0.486, "formation_energy_eV_per_atom": -0.149, "structure_is_from": "the Materials Project"}, {"formula": "SrZn", "space_group": "Pnma", "share_of_atoms": 0.343, "formation_energy_eV_per_atom": -0.201, "structure_is_from": "the Materials Project"}, {"formula": "BaSr17", "space_group": "C2/m", "share_of_atoms": 0.171, "formation_energy_eV_per_atom": -0.006, "structure_is_by_analogy": true}], "energy_above_that_mixture_meV_per_atom": 4}, "structure": {"cell": {"a": 4.053, "c": 14.875}, "sites": [["Ba", "2a", 0, 0, 0], ["Sr", "2a", 0, 0, 0.2548], ["Zn", "2a", 0, 0, 0.6352]], "relaxed_in": "r²SCAN", "before_relaxation": {"source": "a calculated one from the Open Quantum Materials Database", "space_group": "I4mm", "cell": {"a": 4.053, "c": 14.46}, "sites": [["Ba", "2a", 0, 0, 0], ["Sr", "2a", 0, 0, 0.2642], ["Zn", "2a", 0, 0, 0.6409]]}}, "notes_on_the_results": {"notes": ["The strongest bonds, judged by their lengths, form layers, and the shortest contact between those is Ba–Sr at 4.64 Å.", "Another structure of this formula, one from OQMD in space group P4/nmm, lies 3 meV per atom above the crystal, which counts as a tie, and has nearly the same volume.", "The magnetic order is undecided, since no order with opposed spins was tried. DFT often gives a metal weak moments that the real one lacks, so this one's may not be real."]}, "run_times": {"relaxation_and_ground_state": ["The learned potential PET-MAD, first guess at the structure, which DFT may not use (3 atoms): 11 s on 4 vCPUs (AMD EPYC).", "r²SCAN single point, 4 runs (3 atoms): from 6 s (243 k-points, light settings) to 17 s (72 k-points, spin-polarised) on 4 vCPUs (AMD EPYC), summing to 49 s.", "r²SCAN relaxation (3 atoms, 400 k-points, spin-polarised, 6 steps): 40 s on 4 vCPUs (AMD EPYC).", "r²SCAN relaxation, 2 runs (3 atoms, 1,728 k-points, 5 steps): 13 s and 39 s (spin-polarised) on 16 vCPUs (AMD EPYC).", "r²SCAN single point with band energies (3 atoms, 1,728 k-points, bands at 172 k-points, spin-polarised): 25 s on 16 vCPUs (AMD EPYC).", "Together these used 27 vCPU-minutes."]}}